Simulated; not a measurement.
{"formula": "Y2BiGaS6", "space_group": "P2_1/m", "property": "Bader charges", "method": {"name": "r²SCAN+rVV10, with Bader's analysis of the density", "program": "our DFT code", "known_error": "In our tests on over 100 crystals, our DFT code's and VASP's mean charges of an element differed by 0.01 e in the median, and by about 0.3 e at most, in perchlorates, where our DFT code's match a calculation with all the electrons."}, "notes": ["Sites are numbered by element in the order of the structure's list, and are given only where an element's atoms differ by 0.05 e or more.", "A Bader charge is not an oxidation state: in a salt it's usually smaller, and in an alloy it also counts how the atoms share the space.", "Our own script averages the atoms' charges, and gives any maximum of the density on a bond between two like atoms of a non-metal or metalloid to those atoms.", "The values leave out spin–orbit coupling.", "The remaining notes are on the crystal's structure and ground state.", "Without spin–orbit coupling, the gap in r²SCAN+rVV10 of a compound of Pb, Bi or Po can be far wider than the real one, as it is in PbTe and Bi₂Te₃.", "With spin–orbit coupling a gap in r²SCAN+rVV10 is usually too narrow, so it needn't be nearer the real one than the gap without."], "structure": {"cell": {"a": 11.39, "b": 3.888, "c": 12.734, "beta": 116.54}, "sites": [["Y", "2e", 0.0591, 0.25, 0.1474], ["Y", "2e", 0.2571, 0.25, 0.7239], ["Bi", "2e", 0.4112, 0.25, 0.1111], ["Ga", "2e", 0.8224, 0.25, 0.5966], ["S", "2e", 0.0317, 0.25, 0.7572], ["S", "2e", 0.2723, 0.25, 0.3716], ["S", "2e", 0.499, 0.25, 0.7306], ["S", "2e", 0.6411, 0.25, 0.1032], ["S", "2e", 0.842, 0.25, 0.9369], ["S", "2e", 0.8453, 0.25, 0.4321]], "relaxed_in": "r²SCAN+rVV10", "starting_structure": "a calculated one from the Open Quantum Materials Database"}, "values": {"mean_charges_e": {"Y": 2.03, "Bi": 1.36, "Ga": 1.32, "S": -1.12}, "charges_of_unlike_sites_e": {"S1": -1.25, "S2": -0.98, "S3": -0.92, "S4": -1.14, "S5": -1.32, "S6": -1.14}, "mean_basin_volumes_Å3": {"Y": 14.2, "Bi": 23.0, "Ga": 13.2, "S": 30.7}}, "ground_state": {"method": "r²SCAN+rVV10", "program": "our DFT code", "energy_above_hull_meV_per_atom": 44, "magnetic_order": "none"}, "run_times": {"this_property": ["Our DFT code, r²SCAN+rVV10 single point with Bader charges (20 atoms, 84 k-points): 18 s on 16 vCPUs (AMD EPYC)."]}}